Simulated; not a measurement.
{"formula": "FeSi4As4", "space_group": "P1", "property": "point defect", "of": {"defect": "P on As's site", "site": ["As", "1a", 0.7621, 0.6573, 0.5694]}, "method": {"name": "HSE06 supercell at one k-point, with the atoms held where r²SCAN left them after a search in PBEsol, and corrected for its size", "program": "VASP 6.6.1, with our DFT code for the band gap and the permittivities, and pydefect 0.10.1 for the correction"}, "notes": ["VASP then ran HSE06 on one of the defect's structures and on the perfect cell, with the atoms held. Those are the states that were stable in r²SCAN or might become so, and the hybrid hasn't tested any other charge. The valence-band top is the perfect cell's highest level, moved by r²SCAN's step from its k-point to the true top, and the gap of 1.7 eV is HSE06's by our DFT code.", "An electron that might trap itself beside it wasn't sought. Only the nearest neighbours are listed, so longer bonds may be left out.", "HSE06 may make the gap of a non-magnetic compound of Fe far too wide, as it does pyrite's by over 1 eV, so levels may lie nearer one edge or both than is given.", "The remaining notes are on the crystal's structure and ground state.", "r²SCAN puts the magnetic metals Cr, Fe and Co too low in energy beside many of their compounds, so one that has been made can seem unstable, most of all where that element is among its competing phases.", "The gap in r²SCAN is typically 20 to 30% too narrow, by our tests."], "values": {"host_band_gap_eV": 1.75, "stable_charges": [0], "transition_levels": []}, "structure": {"cell": {"a": 5.073, "b": 5.781, "c": 6.3, "alpha": 85.16, "beta": 68.42, "gamma": 70.17}, "sites": [["Fe", "1a", 0, 0, 0], ["Si", "1a", 0.2402, 0.3536, 0.4351], ["Si", "1a", 0.3345, 0.6206, 0.8926], ["Si", "1a", 0.6936, 0.7943, 0.2132], ["Si", "1a", 0.8551, 0.98, 0.7082], ["As", "1a", 0.1617, 0.0223, 0.3142], ["As", "1a", 0.3335, 0.2321, 0.7744], ["As", "1a", 0.6372, 0.4163, 0.1194], ["As", "1a", 0.7621, 0.6573, 0.5694]], "relaxed_in": "r²SCAN", "starting_structure": "a calculated one from the Alexandria database"}, "ground_state": {"method": "r²SCAN", "program": "our DFT code", "energy_above_hull_meV_per_atom": 82, "magnetic_order": "none"}, "notes_on_the_results": {"notes": ["Charges from +2 to −2 were calculated, in a supercell of 54 atoms whose images lie 9.8 Å apart. There, at one mean-value k-point, away from Γ, VASP relaxed 17 defect structures with PBEsol, and then, with r²SCAN, the best at each charge that the defect held. A relaxation stops, often at its first step in the second functional, once it is predicted to gain under 4 meV more in the first or 8 meV in the second, and that gain is counted. One that runs out of steps may have up to 50 meV left. The size correction (after Kumagai and Oba) uses a static permittivity of 18 to 21 by axis. Of three sites it is on the one that is lowest at a charge of 0, by 0.04 and 0.12 eV in PBEsol. Its other charges were started only there, and on another site its levels may differ. Of the four sites that As has, only three were calculated.", "The defect is neutral at every Fermi level, with no level found in the gap. No positive state was found to be stable in the gap. No negative state was found to be stable in the gap.", "Counting from the valence-band top, the study from r²SCAN's energies, in the same gap, has no level in the gap.", "At a charge of 0, it has 4 Si at 2.29 to 2.35 Å, where As had 4 Si at 2.35 to 2.43 Å."], "on_the_method": {"known_error": "This sort of defect wasn't checked systematically, but donors' levels deeper than 0.1 eV were 0.3 eV from measured ones on average, and anion vacancies' 0.5 eV."}}, "run_times": {"this_property": ["Our DFT code, r²SCAN single point (9 atoms, 75 k-points): 14 s on 4 vCPUs (AMD EPYC).", "Our DFT code, HSE06 single point with band energies (9 atoms, 120 k-points, bands at 8 k-points): 4.3 min on 16 vCPUs (AMD EPYC).", "Our DFT code, r²SCAN single point with band energies (9 atoms, 150 k-points, bands at 4 k-points): 14 s on 4 vCPUs (AMD EPYC).", "Our DFT code, r²SCAN DFPT Γ-point phonons, permittivity and Born charges with their ground state (9 atoms, 150 k-points, further k-points of its own for the field's response): 55 s on 16 vCPUs (AMD EPYC).", "pydefect, finite-size charge corrections, 12 runs: 2 s each on 4 vCPUs (AMD EPYC), summing to 24 s.", "Its runs, timed or not, include those on the perfect crystal, and the semilocal search for the defect's structures."]}}